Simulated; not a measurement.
{"step": "CH3O* → CH3* + O*", "face": "Mo₃Si(110)", "about": "Part of a network of reactions for the thermal atomic layer deposition of Mo3Si on itself. The slab was cut from the crystal at rev-vdW-DF2's lattice (a = 4.891 Å), and is 6.7 Å thick, with its lowest 44% of atoms held and Si outermost. In rev-vdW-DF2 it had the lowest surface energy of 15 endings of 5 low-index faces that aren't polar, each in its smallest cell, at chemical potentials midway between those of the film's equilibria with its two neighbouring solids. In rev-vdW-DF2's tests of this slab with Cl, CO and an adatom, a finer k-mesh than the energies' moved an energy of adsorption by up to 0.008 eV (0.5%), a wider cell (where the site was the same) by 0.005 eV (0.3%), and more held layers by 0.05 eV (3.1%), where the percentages are of those energies' mean size.", "method": "Plane-wave PAW DFT in our DFT code. rev-vdW-DF2 made the structures and vibrations, from starts that learned potentials proposed, and r²SCAN+rVV10, optB88-vdW and RPBE are single points on those structures. optB88-vdW is close kin to rev-vdW-DF2, so their agreement shows little, and RPBE has no dispersion, so it binds large fragments too weakly. A star marks what is adsorbed. Each fragment is alone in its cell on a clean face, where a film that grows is crowded and rough. Energies are electronic, with no zero-point energy unless they say so. The slab is Mo48Si24, with its lowest 32 atoms held, in a cell of 1.35 nm² by 22.5 Å, with a dipole correction. Its k-mesh is 2×2 shifted for structures and 3×3 shifted for energies, which are extrapolated from a Gaussian smearing of 0.2 eV. Each energy had a search for lower electronic states. rev-vdW-DF2's also tested for a magnet, and the other methods have spin only where it found one. Wavenumbers are with the slab held still, so by the reduced mass the stretch of a bond to one of its atoms is too low, by up to about half where that atom is much the lighter. Reactants and products are each at their lowest found, and apart, from runs that aren't among those timed here. Atoms count as bonded within 1.22 times the sum of their covalent radii plus 0.1 Å, and hollows of different stacking aren't told apart.", "search": "The learned potential PET-MAD began 18 scans and 40 guesses with the bonds half made, and refined the lowest, which it also tried at 24 other places. Another learned potential climbed from 32 copies of the lowest tops. DFT tried 4 of the lowest paths, and a lower one may exist. Moves between sites and conformers are taken to be faster than the step. One calculator jumped between all these structures, which is the likely cause of any warning on its trajectory's energy.", "known_errors": ["Against 15 barriers of small molecules on Ru, Rh, Ir and NiAl, derived from measurements (three are those of functionals that match molecular beams, one of them RPBE), the mean absolute error was 0.41 eV (46% of the mean size) in rev-vdW-DF2, 0.50 (55%) in r²SCAN+rVV10, 0.35 (39%) in optB88-vdW and 0.16 (18%) in RPBE. On average rev-vdW-DF2 put the 7 from the gas 0.56 eV (77%) too low, the 5 splittings on the surface 0.29 eV (31%) too low and the 3 recombinations 0.28 eV (22%) too high. In rev-vdW-DF2, 29 differences between them of over 0.2 eV (0.87 on average) were 58% off, and 86% had the right sign. So rev-vdW-DF2 missed our pass mark (0.2 eV and 25%, with differences under 50% off and 85% right in sign). RPBE met it. Trends between faces are barely tested. No measured case had a halogen, a precursor or a large ligand, or was on Mo or a silicide.", "A random 162 steps were searched again on PET-MAD alone, about three times as hard and from another seed. In rev-vdW-DF2 its top was over 0.1 eV lower (about 14% of a typical barrier) in 24, and that much higher in 11. Only 10 of the lower ones were converged saddles that lead to the products, and those were at most 0.5 eV lower.", "As a test of the program alone, VASP made r²SCAN+rVV10 single points on the same structures for 1099 steps of smaller fragments without spin. Its barriers differed from our DFT code's by a mean 0.004 eV (0.6% of their mean size), and by at most 0.03."], "outcome": "The top is a saddle that was converged on DFT's forces, with a negative curvature along its mode. DFT relaxations from its two sides gave the structures before and after it. Those could stop at 0.05 eV/Å, so either may be a shelf and no true minimum.", "top_above_the_reactants_eV": {"rev-vdW-DF2": 1.6, "r²SCAN+rVV10": 1.76, "optB88-vdW": 1.59, "RPBE": 1.73, "range": "0.17 eV, 10% of their mean size (0.17 eV without RPBE)"}, "reaction_energy_eV": {"rev-vdW-DF2": -0.7, "r²SCAN+rVV10": -0.71, "optB88-vdW": -0.72, "RPBE": -0.57, "range": "0.15 eV, 22% of their mean size (0.02 eV without RPBE)", "signs": "agree"}, "rates": {"about": "By transition-state theory, at kT/h over the highest in free energy of the top and the two sides, with no tunnelling, diffusion or count of equivalent paths. Where two fragments meet, a constant is per site, and is to be multiplied by both coverages. The adsorbate's atoms vibrate harmonically on a rigid slab, with imaginary modes and those under 50 cm⁻¹ raised to that, which understates the entropy of what is loosely bound.", "°C": [200, 300, 400], "forward": {"rev-vdW-DF2_zero_point_change_to_the_top_eV": -0.12, "rev-vdW-DF2_prefactor_over_the_top_at_300_°C_per_s": "9.9e+12", "log10_rate_constant_per_s": {"rev-vdW-DF2": [-2.8, 0.0, 2.0], "r²SCAN+rVV10": [-4.6, -1.4, 0.8], "optB88-vdW": [-2.7, 0.1, 2.1], "RPBE": [-4.3, -1.2, 1.0], "range": [1.9, 1.5, 1.3], "range_without_RPBE": [1.9, 1.5, 1.3]}}, "backward": {"rev-vdW-DF2_zero_point_change_to_the_top_eV": -0.05, "rev-vdW-DF2_prefactor_over_the_top_at_300_°C_per_s": "1.6e+13", "log10_rate_constant_per_s": {"rev-vdW-DF2": [-10.8, -6.6, -3.6], "r²SCAN+rVV10": [-12.7, -8.1, -4.9], "optB88-vdW": [-10.9, -6.6, -3.6], "RPBE": [-10.9, -6.6, -3.6], "range": [1.9, 1.5, 1.3], "range_without_RPBE": [1.9, 1.5, 1.3]}}}, "in_rev-vdW-DF2": {"apart": {"CH3O*": "O to 1 Si", "CH3*": "C to 1 Si", "O*": "O to 2 Mo and 1 Si"}, "along_the_path": {"before": {"eV_against_the_top_on_the_structures_mesh": -1.55, "parting_C1–O5_Å": 1.44, "bonded": "O to 1 Mo and 1 Si"}, "top": {"eV_against_the_top_on_the_structures_mesh": 0.0, "parting_C1–O5_Å": 2.06, "bonded": "O to 2 Mo and 1 Si"}, "after": {"eV_against_the_top_on_the_structures_mesh": -2.28, "parting_C1–O5_Å": 2.74, "bonded": "C to 1 Si; O to 2 Mo and 1 Si"}}, "at_the_top": {"bonds_to_the_slab_Å": {"O5–Si(s)": [1.73], "O5–Mo(s)": [2.19, 2.41]}, "own_bonds_Å": {"C1–H2": 1.09, "C1–H3": 1.09, "C1–H4": 1.09}, "bader_charge_e": -1.11, "bader_charges_e": {"C1": -0.04, "H2": 0.07, "H3": 0.06, "H4": 0.06, "O5": -1.26}, "work_function_eV": {"clean": 4.7, "with_it": 4.44}, "d_band_centre_of_the_bonded_atoms_when_clean_eV": -0.28, "largest_move_of_a_slab_atom_Å": 0.15, "wavenumbers_cm-1": "438i 29 72 122 180 286 527 633 679 964 1357 1379 3000 3153 3181", "structure_Å": "C1 0.00 0.00 2.57; H2 -0.94 0.04 3.12; H3 0.43 0.96 2.28; H4 0.69 -0.80 2.82; O5 -1.11 -0.69 0.97; Mo(s) -1.38 -2.54 -0.54; Mo(s) -2.21 0.39 -0.58; Si(s) 0.31 -0.44 0.02"}}, "run_times": ["a search for a fragment's poses with the learned potential PET-MAD (77 atoms): 205 s on 16 vCPUs (AMD EPYC).", "a search for a step's saddles with the learned potential PET-MAD (77 atoms): 1,516 s on 16 vCPUs (AMD EPYC).", "rev-vdW-DF2 search for a saddle and its ends in our DFT code, with the learned potential PET-MAD choosing the steps, 2 runs (77 atoms): 929 to 2,150 s each on 16 vCPUs (AMD EPYC).", "rev-vdW-DF2 relaxation of a slab in our DFT code (72 atoms): 31 s on 16 vCPUs (AMD EPYC).", "rev-vdW-DF2 single point on a slab in our DFT code, with a search for lower electronic states, 3 runs (72 to 77 atoms): 19 to 434 s each on 16 vCPUs (AMD EPYC).", "r²SCAN+rVV10 single point on a slab in our DFT code, with a search for lower electronic states, 2 runs (72 to 77 atoms): 95 to 239 s each on 16 vCPUs (AMD EPYC).", "optB88-vdW single point on a slab in our DFT code, with a search for lower electronic states, 2 runs (72 to 77 atoms): 30 to 82 s each on 16 vCPUs (AMD EPYC).", "RPBE single point on a slab in our DFT code, with a search for lower electronic states, 2 runs (72 to 77 atoms): 39 to 53 s each on 16 vCPUs (AMD EPYC).", "searches for saddles and their ends with a learned potential, and not DFT (77 atoms): 21 s on one shared H100.", "rev-vdW-DF2 force constants of an adsorbate by finite differences in our DFT code (77 atoms): 671 s on 16 vCPUs (AMD EPYC)."]}